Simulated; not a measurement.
{"formula": "Na3Bi2SbS6", "space_group": "C2/m", "property": "Mössbauer parameters", "of": {"nucleus": "121Sb"}, "method": {"name": "r²SCAN", "program": "dft", "known_error": "In our tests its isomer shifts missed 16 measured ones by 0.5 mm/s on average, and its quadrupole couplings missed 83 measured ones of various elements, three of them Sb's, by 10% in the median."}, "notes": ["The parameters are for atoms at rest. Velocities are for the γ ray of 37.13 keV. The coupling is eQVzz, for the ground level's tabulated quadrupole moment Q of −543 mb (Stone, IAEA, INDC(NDS)-0833, 2021).", "The isomer shift is against InSb, from the density at the nucleus by a straight line that is fitted to the measured shifts of 16 sites. In our tests that line put InSb itself at +0.47 mm/s, and not at zero. How well it ranks similar crystals hasn't been tested.", "Spin–orbit coupling is left out, which can move the gradients at and beside Bi and Sb. In our tests it moved some heavy elements' by next to nothing, and Bi's in Bi₂Se₃ by over half.", "The remaining notes are on the crystal's structure and ground state.", "Without spin–orbit coupling, the gap in r²SCAN of a compound of Pb, Bi or Po can be far wider than the real one, as it is in PbTe and Bi₂Te₃.", "With spin–orbit coupling a gap in r²SCAN is usually too narrow, so it needn't be nearer the real one than the gap without."], "values": {"sites": {"Sb": {"isomer_shift_mm_per_s": -9.2, "quadrupole_coupling_mm_per_s": -0.6, "Vzz_1e21_V_per_m2": 1.38, "asymmetry": 0.48, "Vzz_axis": "at 61° to its shortest bond (to S)"}}}, "structure": {"cell": {"a": 17.78, "b": 4.017, "c": 8.183, "beta": 104.77}, "sites": [["Na", "2a", 0, 0, 0], ["Na", "4i", 0.3332, 0, 0.6672], ["Bi", "4i", 0.3344, 0, 0.1686], ["Sb", "2c", 0, 0, 0.5], ["S", "4i", 0.1616, 0, 0.5858], ["S", "4i", 0.1683, 0, 0.0771], ["S", "4i", 0.498, 0, 0.2628]], "relaxed_in": "r²SCAN", "starting_structure": "a calculated one from the Alexandria database"}, "ground_state": {"method": "r²SCAN", "program": "dft", "energy_above_hull_meV_per_atom": 22, "magnetic_order": "none"}, "notes_on_the_results": {"notes": ["By Löwdin's projections, Sb's valence shell holds 1.96 s and 2.23 p electrons, of which the p orbital along the axis of Vzz holds 0.74 electrons, and the two across it 0.75 each on average. These counts move charge from anions to cations, so they compare only between sites with like neighbours, and to about 0.03 electron. In our tests an imbalance of under 0.2 electron followed the gradient poorly. In a few test crystals an s electron was worth about −19 mm/s of shift, and a p electron +1."]}, "run_times": {"this_property": ["r²SCAN single point with electric field gradients (12 atoms, 135 k-points): 21 s on 4 vCPUs (Intel Xeon).", "r²SCAN single point (12 atoms, 135 k-points): 30 s on 4 vCPUs (Intel Xeon).", "Together these used 3.4 vCPU-minutes."]}}